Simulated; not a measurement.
{"formula": "ZrGe2O6", "space_group": "C2/c", "property": "spin–orbit splittings at the band edges", "method": {"name": "r²SCAN with spin–orbit coupling", "program": "dft", "known_error": "In our tests on 11 semiconductors with no atom heavier than tellurium, r²SCAN's split-off energies were typically 5% under the measured ones (in Carrier and Wei, arXiv:cond-mat/0403409), while its gaps are usually too narrow, and its spin splittings have had only one test against measurement (Sakano et al., arXiv:1205.3005)."}, "notes": ["The bands, and so the gap, were made self-consistent with spin–orbit coupling, with no atom moved.", "The crystal has an inversion, which with time reversal keeps every level twofold, so no band's spins are split.", "Coordinates of k are in the reciprocal axes of the conventional cell.", "The remaining notes are on the crystal's structure and ground state.", "The gap in r²SCAN is typically 20 to 30% too narrow, by our tests."], "values": {"r²SCAN_gap_without_the_coupling_eV": 4.84, "r²SCAN_gap_with_the_coupling_eV": 4.84, "valence_top_at": "zone-boundary point k = (1, 0, 0)", "conduction_bottom_at": "Γ", "valence_spin_splitting_meV": 0, "valence_spin_splitting_coefficient_α_eV_Å": 0, "conduction_spin_splitting_meV": 0, "conduction_spin_splitting_coefficient_α_eV_Å": 0}, "structure": {"cell": {"a": 10.24, "b": 9.357, "c": 5.66, "beta": 109.4}, "sites": [["Zr", "4e", 0, 0.1094, 0.25], ["Ge", "8f", 0.2014, 0.4183, 0.2508], ["O", "8f", 0.116, 0.0618, 0.6302], ["O", "8f", 0.1339, 0.492, 0.9538], ["O", "8f", 0.1455, 0.2427, 0.2302]], "relaxed_in": "r²SCAN", "starting_structure": "a calculated one from the Alexandria database"}, "ground_state": {"method": "r²SCAN", "program": "dft", "energy_above_hull_meV_per_atom": 69, "magnetic_order": "none"}, "notes_on_the_results": {"notes": ["Without the coupling, neither edge is a threefold level that lies clear of the other bands, so no split-off energy is given."]}, "run_times": {"this_property": ["r²SCAN+SOC single point with band energies (18 atoms, 36 k-points, with a search for the band edges): 2.8 min on 16 vCPUs (AMD EPYC)."]}}